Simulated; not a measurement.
{"formula": "CaSnTe2", "space_group": "P4/mmm", "property": "band gap under pressure", "method": {"name": "r²SCAN+rVV10, from cells of slightly less and more volume with the shape and atoms relaxed, at 0 K", "program": "dft", "known_error": "In our tests of r²SCAN on nine mostly stiff crystals without moments, the gap's dE/d ln V was on average 1.0 eV from the measured one and its dE/dP 7 meV per GPa, though a soft crystal's error per GPa can be many times that."}, "notes": ["The remaining notes are on the crystal's structure and ground state.", "The ground state's two gaps alone don't show whether spin–orbit coupling has inverted the bands.", "With spin–orbit coupling a gap in r²SCAN+rVV10 is usually too narrow, unless the bands are inverted, so it needn't be nearer the real one than the gap without."], "caution": "Some of these results are doubtful; see the notes after them.", "structure": {"cell": {"a": 4.489, "c": 6.36}, "sites": [["Ca", "1a", 0, 0, 0], ["Sn", "1d", 0.5, 0.5, 0.5], ["Te", "1b", 0, 0, 0.5], ["Te", "1c", 0.5, 0.5, 0]], "relaxed_in": "r²SCAN+rVV10", "starting_structure": "a calculated one from the Alexandria database"}, "values": {"gap_slope_with_pressure_meV_per_GPa": -53.8, "gap_slope_with_log_volume_eV": 2.39, "least_direct_gap_slope_with_log_volume_eV": 2.39, "hydrostatic_bulk_modulus_GPa": 44.4}, "ground_state": {"method": "r²SCAN+rVV10", "program": "dft", "energy_above_hull_meV_per_atom": 11, "band_gap_eV": 0.38, "band_gap_with_spin_orbit_eV": 0.12, "magnetic_order": "none"}, "notes_on_the_results": {"notes": ["With 1% less and more volume (steps of 0.01 in ln V), and the shape and atoms relaxed, the pressure changes by +0.45 and −0.43 GPa, which is a bulk modulus of 44.4 GPa. Each 1% of volume changes a by 0.33% and c by 0.34%.", "The r²SCAN+rVV10 gap changes by −24 meV when squeezed and by +24 meV when stretched, so dE/d ln V is 2.39 eV and dE/dP is −53.8 meV per GPa.", "The gap stays direct, so the least direct gap has nearly the same slope.", "Spin–orbit coupling more than halves the gap in r²SCAN+rVV10, so these values, which leave it out, may be far off.", "The remaining notes are on the crystal's structure and ground state.", "In r²SCAN+rVV10, a gap as narrow as this crystal's is often half the real one, or less."]}, "run_times": {"this_property": ["r²SCAN+rVV10 relaxation in a fixed cell, 5 runs (4 atoms, 294 k-points, 1 step): 9 to 11 s each on 4 vCPUs (AMD EPYC), summing to 49 s.", "r²SCAN+rVV10 single point with band energies, 3 runs (4 atoms, 245 k-points, bands at 44 k-points): 9 to 12 s each on 4 vCPUs (AMD EPYC), summing to 30 s.", "Together these used 5.3 vCPU-minutes."]}}